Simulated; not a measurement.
{"formula": "Mg4IrIn", "space_group": "C2/c", "property": "Bader charges", "method": {"name": "r²SCAN, with Bader's analysis of the density", "program": "our DFT code", "known_error": "In our tests on over 100 crystals, our DFT code's and VASP's mean charges of an element differed by 0.01 e in the median, and by about 0.3 e at most, in perchlorates, where our DFT code's match a calculation with all the electrons."}, "notes": ["A Bader charge is not an oxidation state: in a salt it's usually smaller, and in an alloy it also counts how the atoms share the space.", "Our own script averages the atoms' charges, and gives any maximum of the density on a bond between two like atoms of a non-metal or metalloid to those atoms.", "Electrons between the atoms, as in an electride, count as an atom's unless the density has a maximum there.", "The values leave out spin–orbit coupling.", "The remaining notes are on the crystal's structure and ground state.", "r²SCAN can give a metal moments that are too large, or that the real one lacks, and can choose the wrong order."], "caution": "The crystal's structure or ground state is in some doubt; see the notes after the results.", "structure": {"cell": {"a": 8.149, "b": 12.458, "c": 5.348, "beta": 109.53}, "sites": [["Mg", "8f", 0.1144, 0.1722, 0.0606], ["Mg", "8f", 0.2175, 0.4237, 0.354], ["Ir", "4e", 0, 0.0021, 0.25], ["In", "4e", 0, 0.6288, 0.25]], "relaxed_in": "r²SCAN", "starting_structure": "a calculated one from the Alexandria database"}, "values": {"mean_charges_e": {"Mg": 1.43, "Ir": -3.06, "In": -2.66}, "mean_basin_volumes_Å3": {"Mg": 8.6, "Ir": 40.0, "In": 53.5}}, "ground_state": {"method": "r²SCAN", "program": "our DFT code", "energy_above_hull_meV_per_atom": 70, "magnetic_order": "antiferromagnetic"}, "notes_on_the_results": {"notes": ["The remaining notes are on the crystal's structure and ground state.", "Spin–orbit coupling takes the ground state's density of states at the Fermi level from 0.35 to 0.42 per eV per atom.", "The moments vanish in a run with spin–orbit coupling, so the magnetic order that is given may exist only without it."]}, "run_times": {"this_property": ["Our DFT code, r²SCAN single point with Bader charges (24 atoms, 180 k-points, spin-polarised): 4.7 min on 16 vCPUs (Intel Xeon)."]}}